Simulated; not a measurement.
{"material": "amorphous Nb₀.₆Ta₀.₄O₂.₅ on Si", "family": "amorphous insulators on silicon, germanium and other cubic channels", "design": {"channel": "Si", "host": "Nb", "guest": "Ta", "share": 0.4, "nitrogen": 0}, "what": "one periodic stack of amorphous Nb₀.₆Ta₀.₄O₂.₅ and Si(001), with two interfaces", "formula": "Nb18Ta12O91Si88", "method": "A stack is periodic, with two abrupt interfaces on Si(001), and has no native oxide, interlayer, hydrogen or fixed charge. The insulator has just enough extra anions to take the electrons of the faces' cut bonds. The insulator was melted and quenched between the faces by the learned potential PET-MAD, with every mass set to 25 u, under restraints that keep the channel whole, its back bonds free of anions, the anions apart and the film unpolarised. Then r²SCAN relaxed it for up to about eight steps at one k-point, with the channel's inner planes held, and lined up the two sides by the potentials at their atoms. The insulator's edges are medians over 6 cells of the glass alone, which PET-MAD quenched and r²SCAN relaxed. They are from PBE0 with 1/ε∞ of exact exchange, in one snapshot of PET-MAD's zero-point and 300 K vibrations. The channel's edges are HSE06's at r²SCAN's lattice, with the valence edge raised as spin–orbit coupling raises r²SCAN's. The code is our DFT code, but for the channel's lattice and spin–orbit shift and the glass's ε∞, which are VASP's.", "check_against_measurements": {"summary": "This method failed its check, against internal photoemission from one group on 12 channels and photoemission from seven groups on silicon. Between channels, a change in the insulator's conduction edge over the channel's valence edge was 0.68 eV off (root mean square), where 0.5 was allowed and predicting no change gives 0.70. A change of insulator was 0.69 eV off for electrons, against 0.64, and 0.87 for holes, against 0.92. Without silica, both were about twice as far off as predicting no change. Against internal photoemission, the conduction edges of insulators other than silica lay 0.5 eV too low on silicon, on average, and 0.5 eV too high on germanium. Barriers for holes were 0.7 eV too high on average, and Al₂O₃'s and HfO₂'s on silicon 0.9 to 2.3 eV too high. Nine of the alloy channels weren't compared, SiGe among them. The channel's gap, which the barrier for electrons subtracts, is unchecked, as are the density, the permittivity and the bonds.", "properties": {}}, "caveats": ["The potential feels no long-range field, and it sets where the ions near the interface end up, and so the interface's dipole. Melting eight pairs again in r²SCAN moved their mean barriers by up to 0.7 eV, and the standard errors leave that out.", "A stack has a gap if r²SCAN gives it over 0.3 eV at its one k-point. The others are averaged in, and the mean is unsound if they are the majority.", "By our own rule, a cell is partly crystallised if its cations' strongest Bragg peak is over half a perfect crystal's. Glassy ones have 0.15 to 0.4 of it, and some lie between.", "The hybrid's gaps of these glasses can miss those of real films by about 2 eV either way. Silica's is 9.9 eV against a measured 8.9 (Afanas'ev and Stesmans, 2000)."], "this_stack": {"electron_barrier_ev": 0.039, "hole_barrier_ev": 3.898, "r2scan_gap_at_one_k_point_ev": 0.174}, "mean_of_all_stacks": {"electron_barrier_ev": 0.249, "hole_barrier_ev": 3.689, "percent_with_a_gap": 60.0}, "partly_crystallised": false, "strongest_bragg_peak_of_the_cations": 0.336, "mean_atom_of_the_channel_faces": {"bonds_to_insulator_anions": 2.062, "bonds_to_insulator_cations": 0.0, "bonds_along_the_face": 0.0, "share_with_under_four_bonds": 0.0}, "largest_force_left_ev_angstrom": 0.545, "quench_ps": 13.8, "structure_from_learned_potential": {"lattice_angstrom": [[10.88, 0.0, 0.0], [0.0, 10.88, 0.0], [0.0, 0.0, 33.682]], "sites_fractional": [["Si", 0.9778, 0.9739, 0.4026], ["Si", 0.2742, 0.2725, 0.4014], ["Si", 0.0576, 0.5068, 0.425], ["Si", 0.2296, 0.7259, 0.4037], ["Si", 0.5166, 0.0266, 0.4066], ["Si", 0.7168, 0.2378, 0.4043], ["Si", 0.4838, 0.468, 0.3993], ["Si", 0.7829, 0.7608, 0.404], ["Si", 0.1177, 0.3834, 0.3677], ["Si", 0.3773, 0.1248, 0.363], ["Si", 0.1265, 0.8728, 0.3636], ["Si", 0.3728, 0.6195, 0.3641], ["Si", 0.62, 0.366, 0.358], ["Si", 0.8691, 0.1263, 0.367], ["Si", 0.626, 0.8733, 0.3686], ["Si", 0.8782, 0.625, 0.36], ["Si", 0.9976, 0.2511, 0.3262], ["Si", 0.2494, 0.9998, 0.3237], ["Si", 0.0021, 0.7498, 0.322], ["Si", 0.246, 0.4983, 0.3236], ["Si", 0.4951, 0.2443, 0.32], ["Si", 0.7475, 0.9985, 0.3249], ["Si", 0.5007, 0.7504, 0.3256], ["Si", 0.7497, 0.5, 0.3225], ["Si", 0.125, 0.125, 0.2826], ["Si", 0.375, 0.375, 0.2826], ["Si", 0.125, 0.625, 0.2826], ["Si", 0.375, 0.875, 0.2826], ["Si", 0.625, 0.125, 0.2826], ["Si", 0.875, 0.375, 0.2826], ["Si", 0.625, 0.625, 0.2826], ["Si", 0.875, 0.875, 0.2826], ["Si", 0.0, 0.0, 0.2423], ["Si", 0.25, 0.25, 0.2423], ["Si", 0.0, 0.5, 0.2423], ["Si", 0.25, 0.75, 0.2423], ["Si", 0.5, 0.0, 0.2423], ["Si", 0.75, 0.25, 0.2423], ["Si", 0.5, 0.5, 0.2423], ["Si", 0.75, 0.75, 0.2423], ["Si", 0.125, 0.375, 0.2019], ["Si", 0.375, 0.125, 0.2019], ["Si", 0.125, 0.875, 0.2019], ["Si", 0.375, 0.625, 0.2019], ["Si", 0.625, 0.375, 0.2019], ["Si", 0.875, 0.125, 0.2019], ["Si", 0.625, 0.875, 0.2019], ["Si", 0.875, 0.625, 0.2019], ["Si", 0.0, 0.25, 0.1615], ["Si", 0.25, 0.0, 0.1615], ["Si", 0.0, 0.75, 0.1615], ["Si", 0.25, 0.5, 0.1615], ["Si", 0.5, 0.25, 0.1615], ["Si", 0.75, 0.0, 0.1615], ["Si", 0.5, 0.75, 0.1615], ["Si", 0.75, 0.5, 0.1615], ["Si", 0.125, 0.125, 0.1211], ["Si", 0.375, 0.375, 0.1211], ["Si", 0.125, 0.625, 0.1211], ["Si", 0.375, 0.875, 0.1211], ["Si", 0.625, 0.125, 0.1211], ["Si", 0.875, 0.375, 0.1211], ["Si", 0.625, 0.625, 0.1211], ["Si", 0.875, 0.875, 0.1211], ["Si", 0.0018, 0.0011, 0.0792], ["Si", 0.2454, 0.2506, 0.0816], ["Si", 0.9956, 0.5103, 0.0807], ["Si", 0.2473, 0.7515, 0.0786], ["Si", 0.4994, 0.0016, 0.0809], ["Si", 0.7447, 0.2503, 0.0822], ["Si", 0.5028, 0.5027, 0.0803], ["Si", 0.7517, 0.7459, 0.0789], ["Si", 0.1275, 0.388, 0.0433], ["Si", 0.3643, 0.1194, 0.0419], ["Si", 0.1225, 0.8751, 0.0356], ["Si", 0.3867, 0.6341, 0.0394], ["Si", 0.6193, 0.3676, 0.0405], ["Si", 0.8695, 0.1313, 0.0421], ["Si", 0.6252, 0.878, 0.0405], ["Si", 0.8683, 0.6171, 0.0358], ["Si", 0.9882, 0.2735, 0.007], ["Si", 0.277, 0.9758, 0.9962], ["Si", 0.9647, 0.7783, 0.9958], ["Si", 0.2777, 0.4881, 0.0042], ["Si", 0.4632, 0.264, 0.0026], ["Si", 0.7611, 0.9913, 0.0007], ["Si", 0.4934, 0.7751, 0.9957], ["Si", 0.7576, 0.4311, 0.991], ["O", 0.078, 0.4743, 0.765], ["Nb", 0.8441, 0.0546, 0.7918], ["O", 0.473, 0.6494, 0.6608], ["O", 0.4053, 0.6412, 0.582], ["O", 0.3787, 0.3725, 0.4186], ["O", 0.818, 0.3171, 0.6675], ["O", 0.3714, 0.2751, 0.7358], ["O", 0.7026, 0.3155, 0.9598], ["O", 0.9494, 0.4114, 0.8323], ["O", 0.0572, 0.1724, 0.9804], ["O", 0.222, 0.2158, 0.4441], ["O", 0.2362, 0.041, 0.955], ["Ta", 0.592, 0.1244, 0.9214], ["Ta", 0.1987, 0.4852, 0.9135], ["O", 0.937, 0.916, 0.7964], ["O", 0.5569, 0.9796, 0.8948], ["O", 0.4138, 0.7804, 0.7413], ["O", 0.2486, 0.743, 0.8035], ["Nb", 0.3636, 0.6713, 0.7011], ["Nb", 0.4311, 0.5318, 0.8548], ["O", 0.5067, 0.4087, 0.667], ["Nb", 0.1288, 0.121, 0.4822], ["O", 0.6916, 0.2755, 0.5442], ["O", 0.3332, 0.0056, 0.7406], ["O", 0.8011, 0.4561, 0.8934], ["O", 0.5556, 0.5208, 0.8956], ["Nb", 0.3459, 0.8772, 0.785], ["Ta", 0.6358, 0.8968, 0.8504], ["Nb", 0.2509, 0.664, 0.5622], ["O", 0.7464, 0.6784, 0.4431], ["O", 0.245, 0.7837, 0.5253], ["O", 0.7515, 0.3295, 0.4416], ["Nb", 0.9779, 0.6061, 0.7463], ["O", 0.0492, 0.8127, 0.8632], ["O", 0.831, 0.6849, 0.8984], ["O", 0.4415, 0.3684, 0.5829], ["O", 0.8576, 0.8841, 0.9853], ["O", 0.7233, 0.1944, 0.8915], ["O", 0.6209, 0.2821, 0.7319], ["Ta", 0.5759, 0.4064, 0.5452], ["O", 0.3454, 0.5174, 0.7232], ["O", 0.2922, 0.6059, 0.8758], ["O", 0.9036, 0.3725, 0.9783], ["O", 0.6808, 0.4986, 0.5076], ["Nb", 0.7848, 0.2634, 0.721], ["O", 0.8753, 0.3569, 0.7522], ["O", 0.0136, 0.9993, 0.9169], ["O", 0.5798, 0.5095, 0.4338], ["O", 0.467, 0.9044, 0.8208], ["O", 0.9386, 0.2529, 0.5903], ["Nb", 0.0466, 0.3233, 0.7928], ["Nb", 0.6637, 0.6348, 0.7876], ["O", 0.5006, 0.6266, 0.814], ["Nb", 0.8737, 0.2607, 0.5373], ["O", 0.7258, 0.5499, 0.9639], ["O", 0.4399, 0.4003, 0.5057], ["Nb", 0.1177, 0.1447, 0.927], ["Ta", 0.3478, 0.2507, 0.8547], ["O", 0.9222, 0.5056, 0.4448], ["O", 0.3018, 0.7646, 0.4443], ["O", 0.6959, 0.0429, 0.8172], ["O", 0.9689, 0.1425, 0.5091], ["Ta", 0.9417, 0.8496, 0.9038], ["O", 0.114, 0.2023, 0.753], ["Nb", 0.9129, 0.5578, 0.8564], ["O", 0.6794, 0.8002, 0.8001], ["Ta", 0.948, 0.3639, 0.6332], ["O", 0.5646, 0.7264, 0.9554], ["Nb", 0.2647, 0.3961, 0.4982], ["Nb", 0.4564, 0.5024, 0.6197], ["O", 0.9214, 0.3999, 0.5208], ["Ta", 0.0842, 0.8124, 0.8058], ["O", 0.2311, 0.5573, 0.9632], ["O", 0.4372, 0.983, 0.445], ["O", 0.4206, 0.3908, 0.8228], ["O", 0.335, 0.3926, 0.8913], ["O", 0.21, 0.6962, 0.678], ["O", 0.1842, 0.959, 0.7973], ["O", 0.0594, 0.7564, 0.7506], ["O", 0.3714, 0.3777, 0.9904], ["O", 0.3607, 0.1418, 0.809], ["O", 0.4855, 0.2021, 0.8816], ["O", 0.1088, 0.645, 0.4169], ["Ta", 0.8233, 0.3074, 0.9178], ["O", 0.6088, 0.7489, 0.8769], ["O", 0.0484, 0.0309, 0.4419], ["O", 0.4877, 0.1863, 0.962], ["O", 0.6989, 0.047, 0.9608], ["O", 0.2203, 0.5127, 0.536], ["O", 0.0059, 0.5794, 0.6917], ["O", 0.9779, 0.6523, 0.8124], ["O", 0.1841, 0.3112, 0.8219], ["O", 0.8194, 0.1005, 0.7366], ["O", 0.4861, 0.8302, 0.5096], ["Ta", 0.1231, 0.5688, 0.6473], ["O", 0.1324, 0.6823, 0.6026], ["O", 0.2255, 0.1584, 0.883], ["O", 0.5815, 0.5258, 0.746], ["O", 0.7456, 0.5598, 0.8268], ["O", 0.1611, 0.457, 0.4582], ["O", 0.3847, 0.8748, 0.9846], ["O", 0.9642, 0.5216, 0.616], ["O", 0.6136, 0.5121, 0.5876], ["O", 0.0949, 0.3751, 0.6577], ["O", 0.8087, 0.6267, 0.7502], ["Nb", 0.2788, 0.1532, 0.7608], ["O", 0.7984, 0.9112, 0.8764], ["O", 0.1508, 0.3349, 0.9326], ["Ta", 0.357, 0.8773, 0.484], ["Ta", 0.6649, 0.6351, 0.918], ["O", 0.1915, 0.2607, 0.5187], ["O", 0.0071, 0.7582, 0.9495], ["O", 0.9344, 0.1817, 0.8104], ["O", 0.0497, 0.5447, 0.8917], ["Nb", 0.4875, 0.4035, 0.722], ["O", 0.9672, 0.2284, 0.906], ["Nb", 0.7423, 0.5062, 0.4565], ["O", 0.8786, 0.8703, 0.4179], ["O", 0.2368, 0.0109, 0.5018], ["O", 0.6189, 0.1318, 0.4197], ["O", 0.2798, 0.5024, 0.6329]]}, "structure_after_r2scan": {"lattice_angstrom": [[10.88, 0.0, 0.0], [0.0, 10.88, 0.0], [0.0, 0.0, 33.682]], "sites_fractional": [["Si", 0.9797, 0.9807, 0.4019], ["Si", 0.278, 0.2743, 0.3993], ["Si", 0.0376, 0.5186, 0.416], ["Si", 0.2266, 0.7316, 0.4029], ["Si", 0.52, 0.0279, 0.4064], ["Si", 0.7146, 0.2418, 0.404], ["Si", 0.4832, 0.4747, 0.3984], ["Si", 0.7889, 0.7655, 0.4027], ["Si", 0.1209, 0.3802, 0.3665], ["Si", 0.3821, 0.1251, 0.3627], ["Si", 0.1262, 0.8777, 0.3628], ["Si", 0.3707, 0.6243, 0.3639], ["Si", 0.6192, 0.3696, 0.3577], ["Si", 0.8684, 0.1311, 0.3669], ["Si", 0.6282, 0.8742, 0.3689], ["Si", 0.8913, 0.6182, 0.3636], ["Si", 0.9984, 0.2509, 0.3251], ["Si", 0.2511, 0.0021, 0.3231], ["Si", 0.0015, 0.7499, 0.3221], ["Si", 0.2474, 0.4988, 0.3232], ["Si", 0.497, 0.2462, 0.3195], ["Si", 0.7479, 0.0003, 0.3249], ["Si", 0.5018, 0.7523, 0.3253], ["Si", 0.7534, 0.5046, 0.3233], ["Si", 0.125, 0.125, 0.2826], ["Si", 0.375, 0.375, 0.2826], ["Si", 0.125, 0.625, 0.2826], ["Si", 0.375, 0.875, 0.2826], ["Si", 0.625, 0.125, 0.2826], ["Si", 0.875, 0.375, 0.2826], ["Si", 0.625, 0.625, 0.2826], ["Si", 0.875, 0.875, 0.2826], ["Si", 0.0, 0.0, 0.2423], ["Si", 0.25, 0.25, 0.2423], ["Si", 0.0, 0.5, 0.2423], ["Si", 0.25, 0.75, 0.2423], ["Si", 0.5, 0.0, 0.2423], ["Si", 0.75, 0.25, 0.2423], ["Si", 0.5, 0.5, 0.2423], ["Si", 0.75, 0.75, 0.2423], ["Si", 0.125, 0.375, 0.2019], ["Si", 0.375, 0.125, 0.2019], ["Si", 0.125, 0.875, 0.2019], ["Si", 0.375, 0.625, 0.2019], ["Si", 0.625, 0.375, 0.2019], ["Si", 0.875, 0.125, 0.2019], ["Si", 0.625, 0.875, 0.2019], ["Si", 0.875, 0.625, 0.2019], ["Si", 0.0, 0.25, 0.1615], ["Si", 0.25, 0.0, 0.1615], ["Si", 0.0, 0.75, 0.1615], ["Si", 0.25, 0.5, 0.1615], ["Si", 0.5, 0.25, 0.1615], ["Si", 0.75, 0.0, 0.1615], ["Si", 0.5, 0.75, 0.1615], ["Si", 0.75, 0.5, 0.1615], ["Si", 0.125, 0.125, 0.1211], ["Si", 0.375, 0.375, 0.1211], ["Si", 0.125, 0.625, 0.1211], ["Si", 0.375, 0.875, 0.1211], ["Si", 0.625, 0.125, 0.1211], ["Si", 0.875, 0.375, 0.1211], ["Si", 0.625, 0.625, 0.1211], ["Si", 0.875, 0.875, 0.1211], ["Si", 0.0033, 0.9989, 0.0793], ["Si", 0.2496, 0.2466, 0.0815], ["Si", 0.0031, 0.5034, 0.0812], ["Si", 0.2504, 0.7491, 0.0788], ["Si", 0.5021, 0.9979, 0.081], ["Si", 0.745, 0.2493, 0.0822], ["Si", 0.5058, 0.4992, 0.0795], ["Si", 0.7511, 0.7464, 0.0801], ["Si", 0.1301, 0.3788, 0.0422], ["Si", 0.3725, 0.1181, 0.0415], ["Si", 0.1289, 0.8747, 0.0357], ["Si", 0.3864, 0.6296, 0.0387], ["Si", 0.6285, 0.3685, 0.0383], ["Si", 0.8654, 0.1244, 0.0429], ["Si", 0.6233, 0.8701, 0.0402], ["Si", 0.8818, 0.6261, 0.039], ["Si", 0.9805, 0.2682, 0.0086], ["Si", 0.2845, 0.9732, 0.9969], ["Si", 0.9735, 0.7786, 0.9966], ["Si", 0.2807, 0.4807, 0.0036], ["Si", 0.4723, 0.2626, 0.0024], ["Si", 0.76, 0.9818, 0.0016], ["Si", 0.4942, 0.7662, 0.9944], ["Si", 0.7848, 0.4709, 0.0026], ["O", 0.048, 0.441, 0.7672], ["Nb", 0.8441, 0.0181, 0.7893], ["O", 0.4622, 0.6645, 0.6612], ["O", 0.3915, 0.6489, 0.5809], ["O", 0.3754, 0.3811, 0.4201], ["O", 0.832, 0.3052, 0.6769], ["O", 0.3515, 0.2874, 0.7363], ["O", 0.7198, 0.2524, 0.947], ["O", 0.9441, 0.3787, 0.8399], ["O", 0.0401, 0.1679, 0.9789], ["O", 0.2328, 0.2225, 0.4437], ["O", 0.2348, 0.041, 0.9568], ["Ta", 0.6063, 0.1223, 0.9228], ["Ta", 0.1999, 0.4678, 0.9125], ["O", 0.9312, 0.8754, 0.7915], ["O", 0.5767, 0.9665, 0.8948], ["O", 0.3907, 0.8009, 0.7396], ["O", 0.2638, 0.7546, 0.8064], ["Nb", 0.3483, 0.6859, 0.6993], ["Nb", 0.43, 0.4986, 0.8533], ["O", 0.5035, 0.4192, 0.6646], ["Nb", 0.1283, 0.1319, 0.4821], ["O", 0.6843, 0.2775, 0.5415], ["O", 0.3071, 0.0225, 0.7393], ["O", 0.7805, 0.4579, 0.8926], ["O", 0.5444, 0.5007, 0.8967], ["Nb", 0.342, 0.902, 0.786], ["Ta", 0.6337, 0.8804, 0.8514], ["Nb", 0.2447, 0.6624, 0.5541], ["O", 0.7488, 0.6856, 0.4422], ["O", 0.2322, 0.7986, 0.524], ["O", 0.747, 0.335, 0.441], ["Nb", 0.9828, 0.5869, 0.7456], ["O", 0.0554, 0.7974, 0.8631], ["O", 0.837, 0.6698, 0.8966], ["O", 0.4389, 0.3789, 0.5815], ["O", 0.8647, 0.8813, 0.9881], ["O", 0.709, 0.1816, 0.8766], ["O", 0.601, 0.2682, 0.7266], ["Ta", 0.5724, 0.4108, 0.5406], ["O", 0.3452, 0.5307, 0.7221], ["O", 0.2899, 0.5786, 0.8716], ["O", 0.8937, 0.375, 0.9868], ["O", 0.6822, 0.5074, 0.5072], ["Nb", 0.7668, 0.2394, 0.7247], ["O", 0.8413, 0.3154, 0.7644], ["O", 0.0131, 0.985, 0.9172], ["O", 0.5776, 0.5189, 0.4329], ["O", 0.4735, 0.8929, 0.8205], ["O", 0.9157, 0.2488, 0.5922], ["Nb", 0.0229, 0.292, 0.7961], ["Nb", 0.6677, 0.6151, 0.7858], ["O", 0.5078, 0.5886, 0.8135], ["Nb", 0.8659, 0.2597, 0.5378], ["O", 0.7275, 0.5349, 0.9634], ["O", 0.4462, 0.3948, 0.5023], ["Nb", 0.1107, 0.1334, 0.9282], ["Ta", 0.3451, 0.215, 0.8538], ["O", 0.9182, 0.5052, 0.4459], ["O", 0.2991, 0.7713, 0.4435], ["O", 0.6968, 0.0139, 0.814], ["O", 0.9711, 0.1482, 0.5099], ["Ta", 0.9445, 0.8356, 0.9028], ["O", 0.0891, 0.1957, 0.7489], ["Nb", 0.9123, 0.5467, 0.8573], ["O", 0.6768, 0.776, 0.7981], ["Ta", 0.9417, 0.3554, 0.6357], ["O", 0.5644, 0.7084, 0.9548], ["Nb", 0.2681, 0.3947, 0.483], ["Nb", 0.4582, 0.5137, 0.6154], ["O", 0.9156, 0.4011, 0.5245], ["Ta", 0.093, 0.7949, 0.806], ["O", 0.2355, 0.5443, 0.9612], ["O", 0.4394, 0.9872, 0.445], ["O", 0.4252, 0.3517, 0.8226], ["O", 0.3252, 0.3649, 0.8875], ["O", 0.1974, 0.6969, 0.6717], ["O", 0.1646, 0.9522, 0.7965], ["O", 0.0847, 0.7243, 0.7522], ["O", 0.378, 0.3738, 0.9895], ["O", 0.3514, 0.1006, 0.8075], ["O", 0.4715, 0.1652, 0.8843], ["O", 0.1066, 0.6535, 0.417], ["Ta", 0.8117, 0.2891, 0.9032], ["O", 0.6142, 0.7262, 0.8758], ["O", 0.0528, 0.0424, 0.4405], ["O", 0.4967, 0.1845, 0.9616], ["O", 0.6944, 0.0183, 0.9597], ["O", 0.2441, 0.5294, 0.5195], ["O", 0.0182, 0.5552, 0.6925], ["O", 0.9857, 0.6293, 0.8137], ["O", 0.185, 0.2691, 0.8131], ["O", 0.8058, 0.0732, 0.736], ["O", 0.4756, 0.8277, 0.5095], ["Ta", 0.1231, 0.5594, 0.6429], ["O", 0.122, 0.6521, 0.5939], ["O", 0.2117, 0.141, 0.8813], ["O", 0.5851, 0.514, 0.7421], ["O", 0.7585, 0.5388, 0.8232], ["O", 0.1471, 0.4555, 0.4504], ["O", 0.3889, 0.8706, 0.9827], ["O", 0.9446, 0.514, 0.62], ["O", 0.6058, 0.5268, 0.584], ["O", 0.1007, 0.3647, 0.6503], ["O", 0.8155, 0.613, 0.7481], ["Nb", 0.2561, 0.1681, 0.7611], ["O", 0.8062, 0.8927, 0.873], ["O", 0.1486, 0.32, 0.9327], ["Ta", 0.3521, 0.884, 0.483], ["Ta", 0.6649, 0.6111, 0.9168], ["O", 0.1866, 0.2805, 0.5131], ["O", 0.0045, 0.7474, 0.95], ["O", 0.9384, 0.1384, 0.8126], ["O", 0.0484, 0.5261, 0.8925], ["Nb", 0.4779, 0.4056, 0.7186], ["O", 0.9611, 0.2137, 0.9045], ["Nb", 0.7414, 0.5138, 0.4553], ["O", 0.8831, 0.876, 0.418], ["O", 0.2404, 0.0257, 0.5016], ["O", 0.6203, 0.1337, 0.4202], ["O", 0.2806, 0.5003, 0.6325]]}, "definitions": "The barrier for holes is the channel's valence edge less the insulator's, and that for electrons is the insulator's conduction edge less the channel's. By our own rule, the glass's valence edge passes over one filled level for every 20 anions, which in oxides usually puts it 0.2 to 0.7 eV under the highest, and with nitrogen can put it further. Its conduction edge passes over up to as many empty levels that are spread over fewer than ten atoms.", "run_times": ["r²SCAN and HSE06 on the channel's crystal in our DFT code (8 atoms): 26 s on 16 vCPUs (Intel Xeon).", "melt, quench and vibrations of the glass with PET-MAD, 6 runs (98 atoms): 1,903 to 2,252 s each on 4 vCPUs (AMD EPYC).", "r²SCAN relaxation of the glass in our DFT code, 6 runs (98 atoms): 242 to 1,054 s each on 16 vCPUs (AMD EPYC, Intel Xeon).", "levels of the glass in our DFT code, once with HSE06 and twice with dielectric-dependent PBE0, 6 runs (98 atoms): 221 to 472 s each on 16 vCPUs (AMD EPYC, Intel Xeon).", "melt and quench of the insulator on the channel with PET-MAD, 10 runs (209 atoms): 807 to 1,215 s each on 16 vCPUs (AMD EPYC).", "r²SCAN relaxation of the stack in our DFT code, 10 runs (209 atoms): 118 to 696 s each on 16 vCPUs (AMD EPYC, Intel Xeon)."]}